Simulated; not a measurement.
{"material": "amorphous SiO₂/largely crystalline HfO₂ with an oxide layer of 50% Na and 50% Tc, at 10.9×10¹⁴ cations/cm²", "family": "thinner and thicker dipole layers between amorphous silica and largely crystalline hafnia", "design": {"dopant": "Na", "codopant": "Tc", "share": 50, "cations": 12}, "added_cations_1e14_per_cm2": {"Na": 5.44, "Tc": 5.44}, "method": "Learned potentials made this structure. NEP89 quenched the two films, and PET-MAD relaxed them, and then, with every mass set to 25 u, melted the middle of the stack at 5000 K, held it at 3200 K for 4.5 ps, cooled it to 1400 K in 9 ps and then to 100 K, and relaxed it. r²SCAN at 500 eV (PAW, Γ point, dipole correction) then relaxed it for up to 12 steps, towards 0.12 eV/Å. Atoms tagged 0 stayed where the potentials put them, and those tagged 2 moved as one body. The undoped stacks' and crystalline oxides' values were calculated beforehand in the DFT code, with the same PAW files. A threshold shift is the vacuum step of a blank, which is the same stack with a layer of HfO₂, less this stack's. In trials with Tc alone, at eight cations a cell, no chain of bonds joined the silica to the hafnia in 8 of 11 cells. The shift of such a cell is that of two separate faces with the oxide between them, and not of a bonded gate stack. The blank's layer has as many cations as this one. What HSE06 adds to the blank is taken from a blank with eight. No cell was tested for whether bonds still join the silica to the hafnia.", "check_against_measurements": "At this dose the method failed its check. With La, Al and Y, mean shifts from the blank were 0.37 V off, where predicting no shift gives 0.29, though the three came out in the measured order. From the stack with no layer, which wasn't the check's zero, they were 0.20 V off. The measured values were interpolated or scaled from other doses, and the other elements and quantities are unchecked at this one. No measured shift was compared for Na. No measured shift was compared for Tc.", "limits": "There is no silicon channel, gate metal or fixed charge, and the layer was put at the interface by hand. The potentials have no explicit long-range electrostatics. PET-MAD's energies favour large dipoles more than r²SCAN's do, so it probably exaggerates differences between layers. The slab's free faces can set its gap. The melt's height is fixed by an assumed volume for each oxide, which the added thickness mostly repeats.", "note": "This is one small glass. Its step scatters from glass to glass by 0.6 to 1.2 V, depending on the layer, so only the mean of many is a prediction. A state's shares are as the DFT code divides it among the atoms, and another division would give other shares.", "zero_of_the_shifts": "The blank only adds HfO₂ to HfO₂, which should shift nothing, yet its vacuum step lies 0.41 ± 0.05 V from that of the stack with no layer, for an unknown cause. So the zero of these shifts is unsure by about that much, and those from the blank were mostly more negative than the measured ones.", "r2SCAN": {"vacuum_step_hafnia_less_silica_eV": -0.937, "slab_gap_eV": 1.783, "highest_filled_state_shares": {"O": 0.95, "Si": 0.0, "Hf": 0.04, "Na": 0.01, "Tc": 0.0}, "lowest_empty_state_shares": {"O": 0.5, "Si": 0.01, "Hf": 0.0, "Na": 0.01, "Tc": 0.49}, "threshold_shift_V": -0.719, "largest_force_left_eV_per_angstrom": 0.652, "dopants": {"Na": {"effective_coordination_number": 4.69, "oxygen_bond_angstrom": 2.381, "share_of_its_oxygens_on_Si": 0.04, "share_of_its_oxygens_on_Hf": 0.48}, "Tc": {"effective_coordination_number": 3.94, "oxygen_bond_angstrom": 1.712, "share_of_its_oxygens_on_Si": 0.04, "share_of_its_oxygens_on_Hf": 0.25}}, "Si_O_Si_bridges": 47, "oxygens_on_one_Si": 2, "O_O_bonds": 0}, "structure_from_the_learned_potentials": {"cell_angstrom": [10.5, 10.5, 32.0], "elements": "O Si O O Si O O O O O O O Si Si O O Si Si O O Si O O O O O O Si Si O Si Si O Si Si Si O Si O O O Si Si O O O O O Si Si O O Si Si O O O O O O Si O O O O Si O O O O Si O O O O Hf O O Hf O O O O O O O Hf O O O O O O Hf O O O O Hf O O O Hf Hf O O Hf Hf O O O O O O O O Hf O Hf O Hf Hf O Hf O Hf O Hf O Hf Hf O Hf O O Hf O Hf Hf O O Hf O Hf O Na O Na O Tc O O O O Tc O O O O O O O O O Tc O O Na O Na O Tc O Tc Tc O Na O O Na", "tags": "111010100010011100000100100111111011000101011111000100100001010010110010122222112211112221212122112212111122211111121222122221212111212122211211111111111111111111111111111111111111", "positions_angstrom": [[4.688, 4.024, 10.248], [2.625, 6.995, 11.254], [10.207, 1.87, 10.924], [10.174, 3.996, 5.164], [5.954, 1.427, 11.745], [6.128, 1.006, 5.642], [5.669, 1.452, 10.144], [4.032, 7.667, 8.266], [0.287, 7.834, 7.48], [8.171, 8.088, 7.83], [3.716, 7.899, 12.143], [9.475, 1.37, 5.555], [5.433, 10.312, 6.536], [3.268, 4.329, 9.499], [9.852, 8.319, 9.795], [8.854, 10.026, 11.352], [9.619, 8.668, 8.23], [2.504, 10.096, 6.798], [2.319, 4.42, 5.543], [2.261, 8.677, 5.996], [0.765, 8.012, 5.936], [6.838, 6.894, 9.866], [1.303, 0.606, 6.425], [10.314, 9.224, 5.325], [8.495, 7.225, 11.839], [5.412, 8.695, 6.219], [7.575, 3.194, 5.466], [2.071, 4.816, 12.983], [4.86, 9.041, 11.725], [7.587, 1.569, 11.93], [6.905, 6.856, 11.467], [8.754, 1.088, 10.894], [10.192, 4.194, 9.79], [4.936, 7.294, 6.961], [5.029, 4.272, 11.825], [0.652, 3.23, 10.685], [6.409, 2.52, 7.768], [6.594, 1.3, 8.83], [6.242, 6.45, 7.408], [2.09, 3.219, 9.873], [8.523, 5.543, 8.388], [9.397, 8.515, 11.319], [10.264, 0.127, 6.209], [8.12, 1.192, 9.396], [1.056, 3.788, 12.152], [3.671, 4.686, 12.615], [6.215, 5.45, 11.976], [2.942, 5.787, 10.17], [9.132, 2.937, 5.873], [0.816, 5.0, 5.796], [6.099, 10.469, 8.019], [2.134, 8.116, 10.19], [6.217, 2.586, 6.143], [9.75, 4.507, 8.262], [1.636, 6.307, 12.325], [9.269, 3.171, 7.477], [0.504, 5.069, 7.394], [4.152, 6.164, 6.085], [0.719, 6.55, 5.232], [4.48, 9.338, 10.177], [3.755, 4.588, 6.315], [1.722, 4.831, 14.503], [2.544, 9.824, 8.39], [3.454, 4.271, 7.879], [0.13, 8.579, 12.418], [7.463, 6.754, 8.401], [5.436, 2.812, 12.419], [5.218, 0.053, 12.316], [3.888, 0.28, 6.395], [4.923, 3.544, 5.817], [3.307, 8.725, 9.247], [9.679, 10.195, 7.672], [6.409, 8.303, 22.376], [2.686, 2.313, 24.816], [10.461, 2.305, 25.01], [4.091, 7.555, 25.306], [2.719, 0.556, 26.767], [7.97, 0.557, 26.767], [10.05, 5.736, 22.416], [0.794, 2.585, 16.154], [10.454, 5.802, 25.015], [7.964, 4.056, 26.781], [3.229, 2.261, 21.29], [6.617, 3.231, 22.448], [8.812, 9.171, 20.753], [8.678, 9.602, 17.97], [9.337, 4.052, 25.306], [2.714, 4.053, 26.776], [0.28, 0.55, 26.825], [8.42, 2.724, 20.62], [2.678, 5.799, 24.819], [9.455, 3.288, 18.136], [7.928, 5.799, 24.82], [2.831, 5.821, 22.546], [7.937, 2.315, 24.82], [10.461, 9.3, 25.007], [4.169, 7.361, 23.163], [9.213, 7.657, 23.182], [1.428, 2.304, 26.398], [7.967, 7.553, 26.771], [0.946, 10.483, 14.525], [5.526, 7.559, 26.836], [3.433, 3.537, 19.569], [8.468, 2.241, 22.639], [2.848, 0.177, 18.608], [9.222, 4.025, 23.266], [4.09, 4.056, 25.305], [6.679, 2.308, 26.403], [5.207, 9.304, 25.014], [7.034, 0.667, 22.453], [9.412, 0.43, 23.213], [6.685, 5.356, 19.019], [7.917, 5.758, 21.801], [3.796, 4.02, 23.242], [2.797, 4.975, 20.784], [0.276, 7.553, 26.831], [10.44, 3.027, 20.078], [5.53, 0.556, 26.828], [9.342, 7.551, 25.303], [5.523, 4.056, 26.835], [4.471, 9.176, 21.821], [4.096, 0.558, 25.302], [2.715, 7.552, 26.773], [6.674, 5.805, 26.406], [5.212, 2.308, 25.013], [6.982, 4.244, 20.588], [5.204, 5.807, 25.02], [8.119, 9.43, 22.703], [2.685, 9.303, 24.818], [6.365, 6.357, 22.867], [5.073, 6.505, 19.26], [4.188, 0.466, 23.153], [1.427, 9.3, 26.398], [2.367, 9.845, 21.323], [7.937, 9.303, 24.819], [2.083, 2.768, 22.837], [0.273, 4.051, 26.832], [9.347, 0.552, 25.301], [6.677, 9.304, 26.4], [9.285, 7.065, 18.864], [6.712, 8.088, 19.163], [1.423, 5.8, 26.402], [9.291, 4.417, 15.584], [5.233, 1.744, 21.917], [3.181, 9.339, 15.96], [2.395, 0.996, 16.229], [5.412, 5.65, 21.324], [10.17, 5.8, 13.999], [0.339, 2.264, 21.891], [5.118, 2.697, 16.234], [5.216, 0.11, 20.714], [1.206, 6.935, 22.184], [6.201, 8.193, 12.006], [4.727, 7.426, 17.33], [10.491, 9.136, 14.17], [0.447, 7.81, 15.122], [4.112, 7.915, 20.355], [1.146, 8.574, 19.119], [3.85, 5.201, 18.473], [8.889, 9.487, 14.508], [1.603, 3.055, 19.01], [4.058, 2.539, 17.628], [4.526, 1.58, 15.087], [6.706, 2.323, 16.721], [1.703, 10.07, 19.7], [5.552, 8.481, 14.864], [10.262, 4.91, 20.612], [1.295, 6.226, 19.461], [0.365, 0.645, 19.706], [1.064, 9.036, 23.037], [1.239, 4.524, 23.004], [8.396, 8.46, 19.177], [5.027, 4.27, 15.592], [4.782, 8.864, 16.313], [10.386, 3.88, 16.773], [5.618, 10.119, 17.106], [6.164, 1.036, 18.812], [5.441, 2.93, 20.106], [0.85, 5.209, 17.267], [3.03, 5.414, 16.257]]}, "structure_after_r2SCAN": {"cell_angstrom": [10.5, 10.5, 32.0], "elements": "O Si O O Si O O O O O O O Si Si O O Si Si O O Si O O O O O O Si Si O Si Si O Si Si Si O Si O O O Si Si O O O O O Si Si O O Si Si O O O O O O Si O O O O Si O O O O Si O O O O Hf O O Hf O O O O O O O Hf O O O O O O Hf O O O O Hf O O O Hf Hf O O Hf Hf O O O O O O O O Hf O Hf O Hf Hf O Hf O Hf O Hf O Hf Hf O Hf O O Hf O Hf Hf O O Hf O Hf O Na O Na O Tc O O O O Tc O O O O O O O O O Tc O O Na O Na O Tc O Tc Tc O Na O O Na", "tags": "111010100010011100000100100111111011000101011111000100100001010010110010122222112211112221212122112212111122211111121222122221212111212122211211111111111111111111111111111111111111", "positions_angstrom": [[4.682, 4.02, 10.242], [2.642, 6.986, 11.273], [10.204, 1.887, 10.927], [10.174, 3.996, 5.164], [5.955, 1.434, 11.737], [6.128, 1.006, 5.642], [5.665, 1.46, 10.137], [4.032, 7.667, 8.266], [0.287, 7.834, 7.48], [8.171, 8.088, 7.83], [3.722, 7.922, 12.146], [9.475, 1.37, 5.555], [5.433, 10.312, 6.536], [3.26, 4.323, 9.502], [9.859, 8.321, 9.786], [8.889, 10.034, 11.355], [9.619, 8.668, 8.23], [2.504, 10.096, 6.798], [2.319, 4.42, 5.543], [2.261, 8.677, 5.996], [0.765, 8.012, 5.936], [6.813, 6.909, 9.854], [1.303, 0.606, 6.425], [10.314, 9.224, 5.325], [8.462, 7.25, 11.806], [5.412, 8.695, 6.219], [7.575, 3.194, 5.466], [2.062, 4.818, 13.014], [4.854, 9.059, 11.709], [7.585, 1.565, 11.919], [6.886, 6.866, 11.457], [8.763, 1.094, 10.894], [10.194, 4.202, 9.786], [4.936, 7.294, 6.961], [5.016, 4.276, 11.822], [0.652, 3.246, 10.692], [6.409, 2.52, 7.768], [6.594, 1.3, 8.83], [6.242, 6.45, 7.408], [2.083, 3.216, 9.863], [8.523, 5.543, 8.388], [9.38, 8.508, 11.3], [10.264, 0.127, 6.209], [8.117, 1.18, 9.397], [1.07, 3.807, 12.146], [3.67, 4.677, 12.617], [6.192, 5.463, 11.958], [2.931, 5.778, 10.179], [9.132, 2.937, 5.873], [0.816, 5.0, 5.796], [6.099, 10.469, 8.019], [2.141, 8.1, 10.199], [6.217, 2.586, 6.143], [9.75, 4.507, 8.262], [1.695, 6.321, 12.39], [9.269, 3.171, 7.477], [0.504, 5.069, 7.394], [4.152, 6.164, 6.085], [0.719, 6.55, 5.232], [4.474, 9.344, 10.164], [3.755, 4.588, 6.315], [1.832, 4.687, 14.554], [2.544, 9.824, 8.39], [3.454, 4.271, 7.879], [0.149, 8.502, 12.365], [7.463, 6.754, 8.401], [5.441, 2.818, 12.413], [5.208, 0.066, 12.301], [3.888, 0.28, 6.395], [4.923, 3.544, 5.817], [3.298, 8.717, 9.248], [9.679, 10.195, 7.672], [6.226, 6.935, 22.49], [2.478, 0.939, 24.937], [10.252, 0.93, 25.131], [3.882, 6.18, 25.427], [2.51, -0.818, 26.888], [7.762, -0.818, 26.888], [9.843, 4.361, 22.551], [0.977, 1.349, 16.294], [10.246, 4.427, 25.136], [7.756, 2.681, 26.902], [3.029, 0.914, 21.374], [6.444, 1.874, 22.552], [8.713, 7.78, 20.894], [8.564, 8.361, 18.146], [9.129, 2.677, 25.427], [2.506, 2.679, 26.897], [0.071, -0.824, 26.946], [8.246, 1.356, 20.705], [2.47, 4.425, 24.94], [9.403, 1.877, 18.212], [7.719, 4.425, 24.941], [2.618, 4.452, 22.684], [7.729, 0.941, 24.941], [10.253, 7.925, 25.128], [3.986, 5.983, 23.28], [9.016, 6.292, 23.306], [1.22, 0.93, 26.519], [7.759, 6.178, 26.892], [1.49, 9.877, 14.51], [5.318, 6.185, 26.957], [3.259, 2.224, 19.689], [8.276, 0.868, 22.748], [2.748, -1.147, 18.727], [9.03, 2.64, 23.383], [3.882, 2.681, 25.426], [6.471, 0.933, 26.524], [4.999, 7.93, 25.135], [6.852, -0.697, 22.569], [9.226, -0.949, 23.332], [6.559, 4.058, 19.144], [7.724, 4.394, 21.942], [3.615, 2.637, 23.349], [2.586, 3.606, 20.926], [0.068, 6.178, 26.952], [10.279, 1.675, 20.206], [5.322, -0.819, 26.949], [9.134, 6.176, 25.424], [5.315, 2.681, 26.956], [4.313, 7.829, 21.961], [3.888, -0.817, 25.423], [2.507, 6.178, 26.894], [6.466, 4.43, 26.527], [5.003, 0.934, 25.134], [6.813, 2.904, 20.693], [4.995, 4.433, 25.14], [7.922, 8.058, 22.844], [2.476, 7.928, 24.938], [6.15, 4.982, 22.99], [4.946, 5.209, 19.391], [3.969, -0.873, 23.264], [1.219, 7.926, 26.519], [2.186, 8.48, 21.408], [7.728, 7.928, 24.94], [1.901, 1.392, 22.957], [0.065, 2.677, 26.953], [9.139, -0.823, 25.422], [6.469, 7.93, 26.521], [9.165, 5.77, 18.89], [6.608, 6.81, 19.301], [1.215, 4.425, 26.523], [9.394, 3.011, 15.713], [5.027, 0.412, 22.034], [3.489, 8.178, 15.805], [2.675, -0.209, 16.49], [5.234, 4.296, 21.419], [10.369, 5.22, 15.439], [0.169, 0.887, 21.99], [5.245, 1.666, 16.546], [5.038, -1.228, 20.852], [0.999, 5.563, 22.303], [6.193, 8.213, 11.998], [4.629, 6.21, 17.475], [10.687, 8.887, 14.148], [0.244, 7.484, 15.102], [3.967, 6.594, 20.482], [1.02, 7.241, 19.155], [3.689, 3.941, 18.642], [9.267, 9.684, 14.496], [1.429, 1.755, 19.084], [3.932, 1.351, 17.699], [4.945, 0.611, 15.246], [6.73, 1.302, 17.301], [1.573, 8.722, 19.775], [5.995, 7.155, 15.204], [10.072, 3.551, 20.73], [1.143, 4.924, 19.65], [0.238, -0.702, 19.797], [0.815, 7.677, 23.118], [1.046, 3.142, 23.139], [8.292, 7.154, 19.291], [5.179, 3.278, 16.008], [4.961, 7.612, 16.45], [10.438, 2.518, 16.953], [5.671, 8.869, 17.353], [6.266, -0.271, 19.086], [5.26, 1.605, 20.225], [0.77, 3.972, 17.382], [3.106, 4.414, 16.39]]}, "run_times": ["melt and quench of 2 cells with the learned potential PET-MAD, 64 runs (180 atoms): 3,535 to 6,091 s each on 4 vCPUs (AMD EPYC).", "r²SCAN relaxation, 128 runs (180 atoms): 208 to 1,401 s each on 16 vCPUs (AMD EPYC, Intel Xeon).", "HSE06 single point (180 atoms): 2,008 s on 16 vCPUs (AMD EPYC)."]}